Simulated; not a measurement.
{"formula": "MnAl2I6Br2", "space_group": "C2/m", "property": "Bader charges", "method": {"name": "r²SCAN+U+rVV10 (U = 1.7 eV on Mn), with Bader's analysis of the density", "program": "our DFT code", "known_error": "In our tests on over 100 crystals, our DFT code's and VASP's mean charges of an element differed by 0.01 e in the median, and by about 0.3 e at most, in perchlorates, where our DFT code's match a calculation with all the electrons."}, "notes": ["A Bader charge is not an oxidation state: in a salt it's usually smaller, and in an alloy it also counts how the atoms share the space.", "Our own script averages the atoms' charges, and gives any maximum of the density on a bond between two like atoms of a non-metal or metalloid to those atoms.", "The values leave out spin–orbit coupling.", "The remaining notes are on the crystal's structure and ground state.", "In our tests on five chlorides and bromides, the gap in r²SCAN with a U was up to 1.5 eV too narrow.", "r²SCAN+U+rVV10 can choose the wrong magnetic order, or give one to a crystal that really has none."], "structure": {"cell": {"a": 12.924, "b": 9.865, "c": 6.843, "beta": 99.04}, "sites": [["Mn", "2a", 0, 0, 0], ["Al", "4i", 0.1983, 0, 0.6706], ["I", "4i", 0.1944, 0, 0.2956], ["I", "8j", 0.0975, 0.2031, 0.7827], ["Br", "4i", 0.3708, 0, 0.8047]], "relaxed_in": "r²SCAN+U+rVV10 (U = 1.7 eV on Mn)", "starting_structure": "a calculated one from the Open Quantum Materials Database"}, "values": {"mean_charges_e": {"Mn": 1.22, "Al": 2.24, "I": -0.69, "Br": -0.79}, "mean_basin_volumes_Å3": {"Mn": 13.7, "Al": 6.4, "I": 50.0, "Br": 45.5}}, "ground_state": {"method": "r²SCAN+U+rVV10", "program": "our DFT code", "energy_above_hull_meV_per_atom": 16, "magnetic_order": "antiferromagnetic"}, "notes_on_the_results": {"notes": ["The basins leave out 3% of the cell, where the density is under 0.001 electrons per bohr³."]}, "run_times": {"this_property": ["Our DFT code, r²SCAN+U+rVV10 single point with Bader charges (22 atoms, 48 k-points, spin-polarised): 3.0 min on 16 vCPUs (Intel Xeon)."]}}